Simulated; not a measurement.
{"formula": "Ag2MgSiTe4", "space_group": "I-42m", "property": "point defect", "of": {"defect": "Sr on Ag's site"}, "method": {"name": "HSE06 supercell at one k-point, with the atoms held where r²SCAN+rVV10 left them after a search in PBEsol, and corrected for its size", "program": "VASP 6.6.1, with our DFT code for the band gap and the permittivities, and pydefect 0.10.1 for the correction"}, "notes": ["Charges from +1 to −1 were calculated, in a supercell of 48 atoms whose images lie 11.7 Å apart. There, at one mean-value k-point, away from Γ, VASP relaxed ten defect structures with PBEsol, and then, with r²SCAN+rVV10, the best at each charge that the defect held. A relaxation stops, often at its first step in the second functional, once it is predicted to gain under 4 meV more in the first or 8 meV in the second, and that gain is counted. One that runs out of steps may have up to 50 meV left. The size correction (after Kumagai and Oba) uses a static permittivity of 9.8 to 9.9 by axis.", "Only the nearest neighbours are listed, so longer bonds may be left out.", "A shallow level's depth isn't the hybrid's own, since the model takes its mass and permittivity from the study in r²SCAN.", "The remaining notes are on the crystal's structure and ground state.", "r²SCAN+rVV10 puts Cu's and Ag's filled d levels too high, so such a compound's gap is typically 0.6 to 1.1 eV too narrow, and can close.", "With spin–orbit coupling a gap in r²SCAN+rVV10 is usually too narrow, so it needn't be nearer the real one than the gap without."], "values": {"host_band_gap_eV": 1.42, "stable_charges": [1, 0], "transition_levels": [{"charges": "+1/0", "above_valence_band_eV": 1.4, "below_conduction_band_eV": 0.03, "kind": "shallow donor"}]}, "structure": {"cell": {"a": 6.27, "c": 12.535}, "sites": [["Ag", "4d", 0, 0.5, 0.25], ["Mg", "2a", 0, 0, 0], ["Si", "2b", 0, 0, 0.5], ["Te", "8i", 0.2297, 0.2297, 0.3799]], "relaxed_in": "r²SCAN+rVV10", "starting_structure": "a calculated one, made by putting other elements into a structure from the Materials Project or the Crystallography Open Database and relaxing it with the learned potential PET-OMat"}, "ground_state": {"method": "r²SCAN+rVV10", "program": "our DFT code", "energy_above_hull_meV_per_atom": 30, "magnetic_order": "none"}, "notes_on_the_results": {"notes": ["VASP then ran HSE06 on three of the defect's structures and on the perfect cell, with the atoms held. Those are the states that were stable in r²SCAN or might become so, and the hybrid hasn't tested any other charge. The valence-band top is the perfect cell's highest level, moved by r²SCAN's step from its k-point to the true top, and the gap of 1.4 eV is HSE06's by our DFT code. These values leave out spin–orbit coupling, which narrows the ground state's gap by 0.18 eV.", "As the Fermi level rises through the gap, the defect's charge goes from +1 to 0. (+1/0) is shallow: no deeper state of its electron was found, and a hydrogen-like model with a calculated band mass of 0.17 free-electron masses binds it by roughly 0.025 eV. No negative state was found to be stable in the gap (though the crossing (+1/−1) lies only 0.01 eV inside the conduction band).", "Counting from the valence-band top, the study from r²SCAN+rVV10's energies, in the same gap, has (+1/−1) at 1.32 eV.", "At a charge of +1, it has 4 Te at 3.09 to 3.12 Å, where Ag had 4 Te at 2.76 Å.", "At a charge of −1 the extra electrons spread widely from each of the search's usual starting structures that settled in PBEsol, whose conduction band lies too low. So three distorted starting structures were relaxed again at a k-point where that band lies 0.31 eV higher. The lowest structure that kept those electrons localised was relaxed in r²SCAN+rVV10 at the usual k-point, and kept them there too."], "on_the_method": {"known_error": "Twenty donors' levels were 0.13 eV from measured ones on average, but the eight deeper than 0.1 eV were 0.3 off and the worst 1.2."}}, "run_times": {"this_property": ["Our DFT code, r²SCAN single point, 2 runs (8 atoms): 10 s (36 k-points) and 12 s (147 k-points) on 4 vCPUs (AMD EPYC).", "Our DFT code, r²SCAN single point with band energies, 2 runs (8 atoms, 36 k-points): 12 s (bands at 17 k-points) and 16 s (bands at 39 k-points) on 4 vCPUs (AMD EPYC).", "Our DFT code, HSE06 single point with band energies (8 atoms, 75 k-points, bands at 3 k-points): 78 s on 16 vCPUs (AMD EPYC).", "Our DFT code, r²SCAN single point with band energies (8 atoms, 75 k-points, bands at 4 k-points): 12 s on 4 vCPUs (Intel Xeon Platinum 8488C).", "Our DFT code, r²SCAN DFPT Γ-point phonons, permittivity and Born charges with their ground state (8 atoms, 5×5×5 k-mesh, 7×7×7 k-mesh for the density and further k-points of its own for the field's response): 4.6 min on 4 vCPUs (Intel Xeon 6975P-C).", "pydefect, finite-size charge corrections, 15 runs: 1 to 3 s each on 4 vCPUs (AMD EPYC), summing to 35 s.", "Its runs, timed or not, include those on the perfect crystal, and the semilocal search for the defect's structures."]}}